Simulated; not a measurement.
{"formula": "NiTiO3", "space_group": "P1", "property": "refractive index and optical absorption", "method": {"name": "r²SCAN+U by independent particles, moved to HSE06's gap, without excitons, local fields, phonons or spin–orbit coupling", "program": "dft", "known_error": "We have no test on magnets, and in our tests on 54 other crystals with direct gaps over 1.2 eV, it missed the refractive index measured below the gap by 3% on average."}, "notes": ["In a magnet one shift for all transitions is crude, and those within an ion's own shell, which colour many such crystals, are missing.", "The onsets share the error of HSE06's gap. In our tests on 44 magnetic insulators of 3d metals, HSE06 missed the measured gap, mostly an edge of absorption, by 0.7 eV on average, and was usually too wide.", "Coordinates of k are in the reciprocal axes of the conventional cell.", "The remaining notes are on the crystal's structure and ground state.", "In our tests on oxides of divalent Mn or Ni, the gap in r²SCAN with a U was mostly too narrow, by up to 1.8 eV.", "r²SCAN+U can choose the wrong magnetic order, or give one to a crystal that really has none."], "caution": "The crystal's structure or ground state is in some doubt; see the notes after the results.", "structure": {"cell": {"a": 5.041, "b": 5.443, "c": 25.07, "alpha": 93.48, "beta": 90.1, "gamma": 117.5}, "sites": [["Ni", "1a", 0, 0, 0], ["Ni", "1a", 0.0044, 1.002, 0.5001], ["Ni", "1a", 0.0103, 0.0092, 0.7517], ["Ni", "1a", 0.0697, 0.1331, 0.6164], ["Ni", "1a", 0.0649, 0.1305, 0.1172], ["Ni", "1a", 0.3291, 0.6603, 0.8363], ["Ni", "1a", 0.3347, 0.6657, 0.3337], ["Ni", "1a", 0.396, 0.7965, 0.951], ["Ni", "1a", 0.3996, 0.7969, 0.4507], ["Ni", "1a", 0.6666, 0.3324, 0.1672], ["Ni", "1a", 0.733, 0.4639, 0.2838], ["Ni", "1a", 0.7423, 0.4675, 0.7878], ["Ti", "1a", 0.0071, 0.0125, 0.249], ["Ti", "1a", 0.0521, 0.1137, 0.8657], ["Ti", "1a", 0.0591, 0.1141, 0.3675], ["Ti", "1a", 0.3393, 0.6795, 0.0826], ["Ti", "1a", 0.348, 0.6889, 0.5833], ["Ti", "1a", 0.3909, 0.781, 0.201], ["Ti", "1a", 0.4213, 0.8006, 0.7062], ["Ti", "1a", 0.6689, 0.3428, 0.9168], ["Ti", "1a", 0.6838, 0.344, 0.6707], ["Ti", "1a", 0.6753, 0.3446, 0.4153], ["Ti", "1a", 0.7239, 0.4518, 0.5331], ["Ti", "1a", 0.723, 0.4485, 0.0348], ["O", "1a", 0.002, 0.283, 0.3], ["O", "1a", 0.0654, 0.8432, 0.3203], ["O", "1a", 0.0712, 0.8417, 0.8195], ["O", "1a", 0.0762, 0.4875, 0.9034], ["O", "1a", 0.081, 0.4895, 0.4017], ["O", "1a", 0.1723, 0.7277, 0.521], ["O", "1a", 0.1699, 0.7292, 0.0214], ["O", "1a", 0.2282, 0.0704, 0.9309], ["O", "1a", 0.2314, 0.0698, 0.4311], ["O", "1a", 0.3216, 0.3128, 0.5501], ["O", "1a", 0.3176, 0.3087, 0.0514], ["O", "1a", 0.3341, 0.9499, 0.1335], ["O", "1a", 0.3445, 0.9644, 0.6299], ["O", "1a", 0.3974, 0.5102, 0.1538], ["O", "1a", 0.4128, 0.1562, 0.2352], ["O", "1a", 0.4224, 0.5147, 0.6527], ["O", "1a", 0.4447, 0.1663, 0.73], ["O", "1a", 0.506, 0.3958, 0.8546], ["O", "1a", 0.506, 0.3952, 0.3542], ["O", "1a", 0.5525, 0.723, 0.7647], ["O", "1a", 0.5635, 0.7366, 0.2648], ["O", "1a", 0.6513, 0.9717, 0.8849], ["O", "1a", 0.6539, 0.9751, 0.3845], ["O", "1a", 0.6702, 0.6168, 0.4662], ["O", "1a", 0.6662, 0.616, 0.9671], ["O", "1a", 0.7323, 0.1784, 0.4869], ["O", "1a", 0.7282, 0.1762, 0.9875], ["O", "1a", 0.7488, 0.8282, 0.5671], ["O", "1a", 0.7448, 0.8229, 0.0687], ["O", "1a", 0.8297, 0.0718, 0.6824], ["O", "1a", 0.8381, 0.062, 0.1877], ["O", "1a", 0.893, 0.41, 0.5999], ["O", "1a", 0.8955, 0.4033, 0.0983], ["O", "1a", 0.9869, 0.6321, 0.7106], ["O", "1a", 0.9858, 0.6418, 0.2179], ["O", "1a", 0.9995, 0.2941, 0.8026]], "relaxed_in": "r²SCAN+U (U = 2.4 eV on Ni and 1.4 eV on Ti)", "starting_structure": "a calculated one from the Materials Project"}, "values": {"refractive_index_at_long_wavelengths": 2.26, "electronic_permittivity": 5.11, "refractive_index_at_589_nm": 2.34, "refractive_index_at_589_nm_by_polarisation": {"at 33° from b": 2.27, "at 37° from a": 2.37, "at 40° from c": 2.38}, "birefringence_at_long_wavelengths": 0.098, "birefringence_at_589_nm": 0.109, "abbe_number": 20, "onset_of_direct_absorption_at_1_per_μm_eV": 3.36, "onset_above_band_gap_eV": 0.56, "onset_of_direct_absorption_at_10_per_μm_eV": 4.37, "direct_absorption_at_589_nm_per_μm": 0, "efficiency_of_an_ideal_solar_cell_0.5_μm_thick_by_direct_absorption_percent": 2.0}, "ground_state": {"method": "r²SCAN+U", "program": "dft", "energy_above_hull_meV_per_atom": 15, "magnetic_order": "ferrimagnetic", "kind_of_order_is_decided_in_this_method": false}, "notes_on_the_results": {"notes": ["Every transition is moved up by 0.94 eV, which makes the least direct gap 2.92 eV, as in HSE06. The band gap in HSE06 is 2.81 eV, and without a phonon or the flip of a spin nothing is absorbed between the two.", "The transition across r²SCAN+U's least direct gap, at the zone-boundary point k = (0.5, −0.5, 0), is forbidden or nearly so: its Kane energy 2|p|²/m is under 0.01 eV. The first transition at that point whose mean Kane energy is 1 eV or more lies 1.74 eV higher.", "Direct absorption that is under 1 per μm, but can still matter in a thick piece, begins at the least direct gap of 2.92 eV.", "Some polarisation reaches 1 per μm at 3.18 eV, and at 3.58 eV all of them do, a spread of 0.40 eV. The first polarisation lies at 25° from c and the last at 25° from a, 84° apart. In between, the strongest absorption falls back to 1.2 per μm, at 3.30 eV.", "Up to 10 eV, the mean ε₂, smoothed by 0.1 eV, has peaks of 6.1 at 5.2 eV and 7.2 at 7.9 eV.", "Sunlight (AM1.5G) offers 3.0 mA/cm² above the band gap of 2.81 eV, of which a film 500 nm thick on a mirror, with no reflection at its front, absorbs 0.9 by direct transitions. With only the radiative loss of a perfect absorber with that gap, a film's efficiency would be 2.0%.", "The remaining notes are on the crystal's structure and ground state.", "The crystal lies 15 meV per atom above another structure of this formula, a measured one (COD 9007389) in space group R-3.", "The magnetic order is undecided, since the lowest states are too close to rank with confidence."]}, "run_times": {"this_property": ["HSE06 single point with band energies (60 atoms, 12 k-points, bands at 7 k-points, spin-polarised): 3.0 min on 32 vCPUs (AMD EPYC).", "r²SCAN+U single point with independent-particle optics (60 atoms, 112 k-points, 556 bands, k·p interpolation between the k-points, spin-polarised): 19 min on 32 vCPUs (Intel Xeon).", "r²SCAN+U single point with independent-particle optics (60 atoms, 112 k-points, 1 k-point for the optics, 198 empty bands, spin-polarised): 29 min on 32 vCPUs (Intel Xeon).", "Together these used 27 vCPU-hours."]}}